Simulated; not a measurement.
{"formula": "PaOCl", "space_group": "C2/m", "property": "orbital make-up of the electronic states", "method": {"name": "r²SCAN+rVV10, with Löwdin's projections of the states", "program": "our DFT code", "known_error": "In our tests on 61 crystals, our DFT code and VASP agreed within 0.05 eV on a centre and 1 point on a share nine times in ten, but another choice of orbitals often changes a share by 10 to 60% of itself, and typically moves a centre by 0.1 eV, or by 0.3 for an early metal's d and 0.7 for a metal's p."}, "notes": ["Our DFT code projects the states on free atoms' orbitals, made orthogonal by Löwdin's method, and our own script averages over energy, so counts and shares are approximate.", "A shell's centre is the mean energy of the middle 80% of its filled states, over all its element's atoms, and its marks are the means around their 10% and 90% points. Its count includes its share of the bonds, so a formally empty shell has one too.", "What a shell has below the lowest energy that is counted, as in the 2s bands of N, O and F, is left out, so its count can be short.", "Energies are from the valence-band top, and states are counted down to −12 eV. A shell may have gaps between its marks, so its centre is a mean and needn't be a level. Weight in a distant band can pull a mark far out, and the centre too.", "In reality the 5f states of Pa are much changed by spin–orbit coupling and by correlation, which are left out, so their figures are only a rough guide.", "The shares of the highest filled and the lowest empty state are means over any states that are degenerate with them. Those within 0.3 eV can differ, since a flatter band nearby can outweigh that state.", "The rest of the states lies in shells that aren't named, such as most elements' outer s, or in no orbital, as between the atoms. Most metals' empty p shells aren't projected on, so their neighbours' counts and shares take in part of that weight.", "The d shell of Pa is wide enough to take in part of the neighbours' states, so its weight in the filled states can be too high.", "The remaining notes are on the crystal's structure and ground state.", "Few compounds of Pa have been made, so a missing competing phase is likelier than usual.", "A partly filled 5f shell has several states in r²SCAN, and a calculation can end in one that is up to 0.1 eV per atom above the lowest, with another gap and another ranking of the magnetic orders.", "r²SCAN puts the filled 5f levels of protactinium too high and the empty ones too low, so the real gap may be much wider than r²SCAN's, as it was by 1.5 to 2 eV in our tests of three dioxides.", "r²SCAN+rVV10 can choose the wrong magnetic order, or give one to a crystal that really has none."], "caution": "The crystal's structure or ground state is in some doubt; see the notes after the results.", "structure": {"cell": {"a": 6.776, "b": 3.915, "c": 9.63, "beta": 104.22}, "sites": [["Pa", "4i", 0.1212, 0, 0.3549], ["O", "4i", 0.1995, 0, 0.6107], ["Cl", "4i", 0.3861, 0, 0.1535]], "relaxed_in": "r²SCAN+rVV10", "starting_structure": "a calculated one from the Alexandria database"}, "values": {"filled_shells": {"Pa 6d": {"electrons_per_atom": 1.7, "centre_eV": -5.27, "lower_mark_eV": -7.6, "upper_mark_eV": -0.6}, "Pa 5f": {"electrons_per_atom": 1.8, "centre_eV": -1.52, "lower_mark_eV": -6.4, "upper_mark_eV": -0.1}, "O 2p": {"electrons_per_atom": 4.5, "centre_eV": -6.57, "lower_mark_eV": -7.6, "upper_mark_eV": -5.2}, "Cl 3p": {"electrons_per_atom": 5.3, "centre_eV": -5.53, "lower_mark_eV": -6.8, "upper_mark_eV": -4.9}}, "shares_within_0.3_eV_of_the_valence_band_top_percent": {"Pa 5f": 87, "Pa 6d": 9, "Cl 3p": 2, "O 2p": 1, "the rest": 1}, "shares_within_0.3_eV_of_the_conduction_band_bottom_percent": {"Pa 5f": 86, "Pa 6d": 9, "Cl 3p": 2, "O 2p": 1, "the rest": 2}, "shares_of_the_highest_filled_state_percent": {"Pa 5f": 80, "Pa 6d": 14, "Cl 3p": 3, "O 2p": 2, "the rest": 2}, "shares_of_the_lowest_empty_state_percent": {"Pa 5f": 90, "Pa 6d": 6, "O 2p": 2, "Cl 3p": 1, "the rest": 1}}, "ground_state": {"method": "r²SCAN+rVV10", "program": "our DFT code", "energy_above_hull_meV_per_atom": 34, "magnetic_order": "antiferromagnetic"}, "notes_on_the_results": {"notes": ["The remaining notes are on the crystal's structure and ground state.", "The crystal's relaxation moved far from the starting structure.", "The ground state's moments on protactinium are the spins alone, without the orbital moments that spin–orbit coupling brings. The real moments on protactinium, and their order, may be quite different, or they may vanish.", "In its magnetic order, a distortion shifts atoms by up to 0.04 Å, which is averaged out in the structure that is given."]}, "run_times": {"this_property": ["Our DFT code, r²SCAN+rVV10 single point with density of states (24 atoms, 72 k-points, 420-point k-mesh for the density of states, spin-polarised): 2.9 min on 16 vCPUs (Intel Xeon)."]}}